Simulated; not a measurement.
{"material": "ScZn on ZnO(10-10)", "family": "contacts to zinc oxide and gallium oxide", "design": {"semiconductor": "ZnO", "face": "(10-10)", "contact": "ScZn"}, "name": "ScZn on ZnO(10-10)", "semiconductor": "ZnO", "semiconductor_face": "(10-10)", "contact": "ScZn", "contact_structure": "relaxed from COD 1527719", "contact_space_group": "Pm-3m", "spin": "none, so any magnetic order is left out", "terminating_element": null, "segregated_element": null, "method": "Periodic cells of alternating semiconductor and contact, each with two interfaces and its own orientation of the contact, which takes the strain. The learned potential PET-MAD chose each cell's endings and arrangement. Our DFT code then relaxed all but the semiconductor's middle in r²SCAN (PAW, 480 eV). A barrier joins r²SCAN's Fermi level to the bulk's HSE06 band edges through the electrostatic potential in that middle, with spin–orbit coupling in the valence edge. It and the interface energy are means of the cell's two interfaces. The interface energy is against the bulk semiconductor and the strained contact, whose strain energy is the learned potential's, at the chemical potentials given, which are in the middle of any range that is left free, and against the pure element for any added atoms. That with no reservoir has each cell at the potentials that favour it least, of those that the two crystals allow. A relaxation has settled once its forces are under 0.12 eV/Å and the next step promises under 0.03 eV, or once they are under 0.35 eV/Å and two steps have gained under 0.03 eV.", "check_against_measurements": {"summary": "This method failed its comparison with measurements on such contacts. Against published electron barriers of 28 contacts on ZnO and β-Ga₂O₃, it was 0.57 eV off (root mean square), and 0.28 eV too low on average. The difference between two contacts was 0.75 eV off, which is worse than the 0.25 eV of predicting none, as it makes barriers vary with the metal far more than measured ones do. Compounds and interface energies are unchecked. That comparison came before the search was made to favour stoichiometric faces, and a rerun of most of its cases was still worse than predicting none. The calculated gaps of ZnO and β-Ga₂O₃ are only 2.50 and 4.19 eV, against a measured 3.35 (as quoted in Allen's thesis, University of Canterbury, 2008) and 4.88 (as quoted by Mock et al., Physical Review B 96, 245205, 2017), so hole barriers are probably too low. So these values are this method's, and aren't known to be a real contact's.", "properties": {}}, "notes": ["every interface is clean and at 0 K; the search lets the outer 3 to 4 Å of each crystal mix, which for a reactive metal can take up most or all of the contact, as that may be only 11 Å thick", "the search is short and can miss the lowest arrangement, and the barriers have no image lowering or band bending", "the k-mesh is shifted to leave out the zone's centre, so states at a band's very edge aren't sampled; a negative barrier means that the Fermi level lies in the band, and its size is rough", "VASP supplied the band edges' small steps from the k-mesh to the true extrema, and the spin–orbit shift", "in choosing the cells, any more or less O than a stoichiometric face has was priced at whichever end of the semiconductor's range of chemical potentials favours it least"], "caution": "Some of these results are doubtful; see the notes after them.", "electron_barrier_eV": -0.5, "hole_barrier_eV": 3.0, "hse06_band_gap_eV": 2.5, "interface_energy_J_per_m2": -3.47, "interface_energy_with_no_reservoir_J_per_m2": -2.81, "values_are": "means over the cells", "cells_without_a_result": 0, "barrier_standard_error_eV": 0.27, "barrier_standard_error_is": "from the 0.27 eV by which such a contact's cells usually scatter", "chemical_potentials_against_the_elements_eV": {"Zn": -0.43, "O": -2.85, "Sc": -0.43}, "cells": [{"contact_face": "(100)", "contact_strains_percent": [4.6, -2.8], "area_angstrom2": 67.7, "formula": "O64Sc33Zn84", "electron_barrier_eV": -0.5, "hole_barrier_eV": 3.0, "interface_energy_J_per_m2": -3.47, "rough_electron_barriers_at_the_semiconductors_upper_and_lower_faces_from_the_field_in_its_middle_eV": [-0.36, -0.64], "depth_of_the_deepest_atom_whose_bonding_differs_from_the_bulks_angstrom": 3.7, "k_mesh": [4, 4, 1], "largest_force_eV_per_angstrom": 0.079, "relaxation_settled": true, "thickest_mixed_layer_angstrom": 5.5, "contact_atoms": 57, "contact_atoms_over_3.6_angstrom_from_the_semiconductors": 24, "structure_from_the_learned_potential": {"lattice_angstrom": [[6.478, 0.0, 0.0], [0.0, 10.451, 0.0], [-1.705, 2.872, 37.773]], "species": ["Zn", "Zn", "Zn", "Zn", "Zn", "Zn", "Zn", "Sc", "Sc", "O", "Sc", "Sc", "Sc", "O", "O", "O", "Zn", "O", "Zn", "Sc", "Zn", "Sc", "O", "O", "Zn", "O", "Sc", "Zn", "Zn", "Zn", "O", "O", "O", "O", "Zn", "Zn", "O", "Zn", "O", "O", "O", "Zn", "Zn", "Zn", "Zn", "O", "Zn", "O", "Zn", "O", "Zn", "O", "Zn", "O", "Zn", "O", "Zn", "O", "Zn", "O", "Zn", "O", "Zn", "O", "Zn", "O", "Zn", "O", "Zn", "O", "Zn", "O", "Zn", "O", "Zn", "O", "Zn", "O", "Zn", "O", "Zn", "O", "Zn", "O", "Zn", "O", "Zn", "O", "Zn", "O", "Zn", "O", "Zn", "O", "Zn", "O", "Zn", "O", "Zn", "O", "Zn", "O", "Zn", "O", "Zn", "O", "Zn", "O", "Zn", "Zn", "Zn", "O", "O", "O", "Zn", "O", "Zn", "Zn", "O", "O", "Zn", "O", "Zn", "O", "Sc", "Zn", "O", "O", "Zn", "Sc", "Sc", "Zn", "Sc", "O", "O", "O", "O", "Zn", "Sc", "Sc", "O", "O", "Sc", "Zn", "Zn", "Zn", "Zn", "Zn", "Zn", "Zn", "Zn", "Sc", "Sc", "Sc", "Sc", "Sc", "Sc", "Zn", "Zn", "Zn", "Zn", "Zn", "Zn", "Sc", "Sc", "Sc", "Sc", "Sc", "Sc", "Zn", "Zn", "Zn", "Zn", "Zn", "Zn", "Sc", "Sc", "Sc", "Sc", "Sc", "Sc"], "cartesian_positions_angstrom": [[0.412, 9.876, -14.075], [0.42, 3.082, -14.203], [3.469, 3.091, -14.336], [3.411, 9.985, -13.964], [3.526, 6.63, -13.995], [0.345, 6.658, -13.888], [1.978, 4.841, -12.881], [5.65, 1.192, -12.151], [5.072, 8.158, -12.01], [3.646, 0.379, -11.779], [5.078, 4.513, -12.338], [2.682, 2.188, -11.72], [1.723, 9.062, -11.42], [-0.137, 9.713, -11.884], [0.786, 1.918, -11.166], [4.703, 2.829, -11.332], [0.646, 6.333, -11.235], [3.643, 8.511, -10.652], [2.868, 5.324, -10.64], [3.757, 10.376, -9.785], [5.12, 5.734, -9.82], [0.984, 1.422, -9.25], [2.942, 1.89, -9.639], [1.725, 10.039, -9.658], [3.06, 7.294, -9.186], [5.455, 0.855, -9.129], [4.618, 2.916, -9.164], [0.212, 7.523, -9.174], [3.356, 5.275, -7.666], [0.022, 5.185, -7.784], [6.495, 3.029, -7.816], [3.483, 3.287, -7.457], [3.284, 8.498, -7.522], [0.016, 8.429, -7.44], [6.182, 10.307, -7.34], [3.056, 10.284, -6.891], [1.408, 0.752, -6.75], [1.725, 2.784, -6.642], [1.64, 5.7, -6.65], [4.936, 5.76, -6.519], [4.711, 0.642, -6.373], [4.872, 7.696, -6.544], [1.633, 7.684, -6.546], [5.026, 2.612, -6.405], [4.863, -0.069, -4.525], [4.858, 8.436, -4.708], [4.858, 5.242, -4.645], [4.875, 3.259, -4.624], [1.593, 0.022, -4.625], [1.632, 8.498, -4.746], [1.616, 5.224, -4.686], [1.62, 3.22, -4.746], [3.239, 7.846, -3.74], [3.239, 5.866, -3.74], [3.239, 2.62, -3.74], [3.239, 0.64, -3.74], [6.478, 7.846, -3.74], [6.478, 5.866, -3.74], [6.478, 2.62, -3.74], [6.478, 0.64, -3.74], [6.478, 0.008, -1.87], [6.478, 8.479, -1.87], [6.478, 5.233, -1.87], [6.478, 3.253, -1.87], [3.239, 0.008, -1.87], [3.239, 8.479, -1.87], [3.239, 5.233, -1.87], [3.239, 3.253, -1.87], [4.858, 7.846, -0.935], [4.858, 5.866, -0.935], [4.858, 2.62, -0.935], [4.858, 0.64, -0.935], [1.619, 7.846, -0.935], [1.619, 5.866, -0.935], [1.619, 2.62, -0.935], [1.619, 0.64, -0.935], [1.619, 0.008, 0.935], [1.619, 8.479, 0.935], [1.619, 5.233, 0.935], [1.619, 3.253, 0.935], [4.858, 0.008, 0.935], [4.858, 8.479, 0.935], [4.858, 5.233, 0.935], [4.858, 3.253, 0.935], [6.478, 7.846, 1.87], [6.478, 5.866, 1.87], [6.478, 2.62, 1.87], [6.478, 0.64, 1.87], [3.239, 7.846, 1.87], [3.239, 5.866, 1.87], [3.239, 2.62, 1.87], [3.239, 0.64, 1.87], [3.239, 0.008, 3.74], [3.239, 8.479, 3.74], [3.239, 5.233, 3.74], [3.239, 3.253, 3.74], [6.478, 0.008, 3.74], [6.478, 8.479, 3.74], [6.478, 5.233, 3.74], [6.478, 3.253, 3.74], [1.623, 7.768, 4.702], [1.619, 5.775, 4.788], [1.624, 2.622, 4.621], [1.609, 0.638, 4.654], [4.866, 7.913, 4.566], [4.837, 5.907, 4.621], [4.856, 2.644, 4.658], [4.869, 0.629, 4.684], [4.584, 6.205, 6.485], [1.548, 10.208, 6.37], [4.945, 10.21, 6.428], [1.634, 8.253, 6.63], [4.935, 8.201, 6.612], [1.682, 3.097, 6.596], [1.491, 5.114, 6.647], [4.854, 3.102, 6.613], [0.049, 2.308, 7.231], [3.265, 2.09, 7.227], [0.013, 0.403, 7.47], [3.234, 0.181, 7.279], [3.243, 8.596, 7.889], [6.234, 5.66, 7.52], [0.141, 7.66, 7.846], [3.201, 5.536, 7.755], [4.861, 4.296, 8.371], [0.299, 9.85, 9.152], [6.339, 3.137, 9.17], [3.624, 2.699, 9.152], [4.041, 8.782, 10.198], [2.813, 6.273, 9.642], [1.731, 2.725, 9.863], [0.235, 7.843, 10.462], [5.146, 1.767, 10.378], [0.72, 0.93, 10.383], [4.494, 5.262, 10.277], [3.919, 0.237, 10.768], [1.798, 4.694, 10.565], [4.51, 7.166, 12.081], [6.361, 4.989, 11.297], [2.222, 0.421, 11.731], [5.26, 3.209, 11.754], [2.431, 2.434, 11.776], [3.44, 4.213, 11.948], [2.289, 7.813, 12.118], [0.124, 7.715, 12.949], [5.335, 2.59, 13.762], [5.167, 9.638, 13.866], [5.295, 5.681, 13.953], [1.696, 2.684, 13.815], [1.644, 5.709, 13.898], [1.711, 9.48, 14.065], [3.492, 4.149, 15.5], [3.466, 0.832, 15.388], [3.493, 7.621, 15.167], [0.261, 4.116, 15.674], [0.225, 0.864, 15.505], [0.207, 7.662, 15.641], [4.995, 5.964, 17.106], [5.022, 2.462, 17.304], [4.986, 9.427, 17.052], [1.952, 5.981, 17.084], [1.923, 2.464, 17.292], [1.946, 9.403, 17.006], [3.466, 4.265, 18.872], [3.453, 0.662, 18.791], [3.467, 7.684, 18.766], [0.229, 4.269, 18.824], [0.234, 0.659, 18.743], [0.231, 7.69, 18.81], [5.096, 5.965, 20.552], [5.067, 2.412, 20.369], [5.065, 9.464, 20.409], [1.838, 5.966, 20.566], [1.855, 2.437, 20.378], [1.867, 9.444, 20.452], [3.473, 4.165, 22.195], [3.437, 0.729, 22.17], [3.492, 7.775, 22.1], [0.198, 4.076, 22.09], [0.233, 0.714, 22.096], [0.215, 7.8, 22.081]]}, "structure_relaxed_in_r2scan": {"lattice_angstrom": [[6.478, 0.0, 0.0], [0.0, 10.451, 0.0], [-1.737, 2.868, 37.61]], "species": ["Zn", "Zn", "Zn", "Zn", "Zn", "Zn", "Zn", "Sc", "Sc", "O", "Sc", "Sc", "Sc", "O", "O", "O", "Zn", "O", "Zn", "Sc", "Zn", "Sc", "O", "O", "Zn", "O", "Sc", "Zn", "Zn", "Zn", "O", "O", "O", "O", "Zn", "Zn", "O", "Zn", "O", "O", "O", "Zn", "Zn", "Zn", "Zn", "O", "Zn", "O", "Zn", "O", "Zn", "O", "Zn", "O", "Zn", "O", "Zn", "O", "Zn", "O", "Zn", "O", "Zn", "O", "Zn", "O", "Zn", "O", "Zn", "O", "Zn", "O", "Zn", "O", "Zn", "O", "Zn", "O", "Zn", "O", "Zn", "O", "Zn", "O", "Zn", "O", "Zn", "O", "Zn", "O", "Zn", "O", "Zn", "O", "Zn", "O", "Zn", "O", "Zn", "O", "Zn", "O", "Zn", "O", "Zn", "O", "Zn", "O", "Zn", "Zn", "Zn", "O", "O", "O", "Zn", "O", "Zn", "Zn", "O", "O", "Zn", "O", "Zn", "O", "Sc", "Zn", "O", "O", "Zn", "Sc", "Sc", "Zn", "Sc", "O", "O", "O", "O", "Zn", "Sc", "Sc", "O", "O", "Sc", "Zn", "Zn", "Zn", "Zn", "Zn", "Zn", "Zn", "Zn", "Sc", "Sc", "Sc", "Sc", "Sc", "Sc", "Zn", "Zn", "Zn", "Zn", "Zn", "Zn", "Sc", "Sc", "Sc", "Sc", "Sc", "Sc", "Zn", "Zn", "Zn", "Zn", "Zn", "Zn", "Sc", "Sc", "Sc", "Sc", "Sc", "Sc"], "cartesian_positions_angstrom": [[0.441, 9.834, -14.005], [0.441, 3.071, -14.204], [3.523, 3.103, -14.328], [3.441, 10.015, -13.863], [3.532, 6.622, -13.912], [0.458, 6.759, -13.794], [1.946, 4.847, -12.877], [5.668, 1.193, -12.202], [5.071, 8.119, -11.999], [3.654, 0.411, -11.828], [5.1, 4.533, -12.309], [2.697, 2.224, -11.77], [1.708, 9.061, -11.438], [-0.178, 9.704, -11.812], [0.824, 1.861, -11.201], [4.76, 2.839, -11.313], [0.656, 6.289, -11.175], [3.644, 8.558, -10.674], [2.905, 5.318, -10.657], [3.769, 10.412, -9.849], [5.096, 5.788, -9.778], [1.01, 1.416, -9.292], [2.963, 1.899, -9.667], [1.745, 10.038, -9.644], [3.011, 7.326, -9.232], [5.476, 0.85, -9.13], [4.63, 2.924, -9.182], [0.271, 7.535, -9.157], [3.358, 5.296, -7.705], [-0.003, 5.182, -7.77], [6.47, 3.067, -7.806], [3.463, 3.303, -7.47], [3.282, 8.478, -7.521], [0.017, 8.454, -7.437], [6.168, 10.334, -7.37], [3.029, 10.267, -6.923], [1.405, 0.781, -6.795], [1.713, 2.804, -6.652], [1.633, 5.705, -6.66], [4.925, 5.77, -6.526], [4.683, 0.646, -6.39], [4.875, 7.706, -6.563], [1.635, 7.69, -6.555], [4.992, 2.618, -6.415], [4.862, -0.067, -4.554], [4.859, 8.435, -4.706], [4.857, 5.247, -4.664], [4.875, 3.26, -4.623], [1.589, 0.026, -4.641], [1.632, 8.499, -4.742], [1.617, 5.23, -4.708], [1.619, 3.225, -4.744], [3.239, 7.846, -3.74], [3.239, 5.866, -3.74], [3.239, 2.62, -3.74], [3.239, 0.64, -3.74], [6.478, 7.846, -3.74], [6.478, 5.866, -3.74], [6.478, 2.62, -3.74], [6.478, 0.64, -3.74], [6.478, 0.008, -1.87], [6.478, 8.479, -1.87], [6.478, 5.233, -1.87], [6.478, 3.253, -1.87], [3.239, 0.008, -1.87], [3.239, 8.479, -1.87], [3.239, 5.233, -1.87], [3.239, 3.253, -1.87], [4.858, 7.846, -0.935], [4.858, 5.866, -0.935], [4.858, 2.62, -0.935], [4.858, 0.64, -0.935], [1.619, 7.846, -0.935], [1.619, 5.866, -0.935], [1.619, 2.62, -0.935], [1.619, 0.64, -0.935], [1.619, 0.008, 0.935], [1.619, 8.479, 0.935], [1.619, 5.233, 0.935], [1.619, 3.253, 0.935], [4.858, 0.008, 0.935], [4.858, 8.479, 0.935], [4.858, 5.233, 0.935], [4.858, 3.253, 0.935], [6.478, 7.846, 1.87], [6.478, 5.866, 1.87], [6.478, 2.62, 1.87], [6.478, 0.64, 1.87], [3.239, 7.846, 1.87], [3.239, 5.866, 1.87], [3.239, 2.62, 1.87], [3.239, 0.64, 1.87], [3.239, 0.008, 3.74], [3.239, 8.479, 3.74], [3.239, 5.233, 3.74], [3.239, 3.253, 3.74], [6.478, 0.008, 3.74], [6.478, 8.479, 3.74], [6.478, 5.233, 3.74], [6.478, 3.253, 3.74], [1.623, 7.763, 4.725], [1.62, 5.769, 4.784], [1.625, 2.617, 4.641], [1.607, 0.632, 4.659], [4.867, 7.919, 4.586], [4.833, 5.91, 4.616], [4.858, 2.647, 4.688], [4.87, 0.625, 4.687], [4.586, 6.212, 6.504], [1.527, 10.206, 6.4], [4.937, 10.187, 6.449], [1.627, 8.252, 6.633], [4.904, 8.192, 6.595], [1.682, 3.081, 6.6], [1.511, 5.095, 6.658], [4.85, 3.087, 6.63], [0.044, 2.299, 7.266], [3.274, 2.082, 7.253], [-0.004, 0.386, 7.497], [3.223, 0.177, 7.28], [3.219, 8.588, 7.912], [6.229, 5.613, 7.474], [0.249, 7.546, 7.938], [3.195, 5.534, 7.779], [4.862, 4.316, 8.414], [0.182, 9.817, 9.215], [6.357, 3.135, 9.153], [3.626, 2.693, 9.158], [4.216, 8.827, 10.16], [2.787, 6.287, 9.679], [1.746, 2.738, 9.9], [0.257, 7.761, 10.46], [5.169, 1.756, 10.357], [0.73, 0.942, 10.364], [4.493, 5.231, 10.304], [3.923, 0.256, 10.775], [1.809, 4.685, 10.606], [4.528, 7.174, 12.0], [6.389, 4.984, 11.354], [2.212, 0.402, 11.713], [5.273, 3.167, 11.745], [2.414, 2.428, 11.817], [3.464, 4.205, 11.993], [2.323, 7.92, 12.122], [0.12, 7.768, 12.968], [5.403, 2.59, 13.727], [5.213, 9.694, 13.904], [5.311, 5.702, 13.938], [1.664, 2.66, 13.779], [1.648, 5.754, 13.876], [1.684, 9.522, 14.083], [3.521, 4.144, 15.501], [3.45, 0.877, 15.379], [3.51, 7.624, 15.136], [0.296, 4.131, 15.626], [0.22, 0.917, 15.533], [0.224, 7.649, 15.663], [4.982, 5.964, 17.078], [5.048, 2.505, 17.312], [4.955, 9.429, 17.016], [1.995, 5.978, 17.04], [1.924, 2.513, 17.295], [1.989, 9.406, 16.96], [3.476, 4.297, 18.851], [3.464, 0.69, 18.725], [3.472, 7.7, 18.716], [0.243, 4.317, 18.778], [0.253, 0.638, 18.691], [0.236, 7.701, 18.768], [5.093, 5.996, 20.512], [5.098, 2.406, 20.26], [5.06, 9.489, 20.324], [1.857, 6.003, 20.535], [1.846, 2.431, 20.268], [1.897, 9.458, 20.365], [3.468, 4.126, 22.076], [3.442, 0.719, 22.083], [3.521, 7.829, 22.032], [0.196, 4.074, 21.994], [0.266, 0.722, 22.019], [0.222, 7.845, 21.964]]}}], "notes_on_the_results": {"notes": ["in cell 1 one or more of the contact's atoms have at least four O neighbours, as in their oxide, which the mixed layer's thickness can miss; the barrier is that of this reacted interface", "at electron barriers under 0.37 eV the Fermi level is inside r²SCAN's own conduction band, whose electrons may hold the barrier up", "in its cell the two crystals have mixed, so the interface isn't abrupt: the barrier there is that of the mixed layer found, and not of the contact's own crystal and face, and the interface energy includes the heat of that reaction, as far as this thin cell and short search let it go", "the search could add or remove atoms at the chemical potentials given, as if from a reservoir, and the interface energy includes what that gained; had the two crystals been their only source, with pure elements left over, the same cells would give −2.81 J/m², or less if those elements reacted in turn"]}, "run_times": ["structure search with the learned potential PET-MAD (181 atoms): 916 s on 16 vCPUs (AMD EPYC).", "r²SCAN relaxation in our DFT code (181 atoms): 195 s on 16 vCPUs (AMD EPYC).", "r²SCAN single point in our DFT code (181 atoms): 1,148 s on 16 vCPUs (AMD EPYC)."]}